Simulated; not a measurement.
{"formula": "La3PTe2", "space_group": "C2/m", "property": "optical response and colour of a metal", "method": {"name": "r²SCAN+rVV10", "program": "dft", "known_error": "In our tests on 21 metals, its reflectance near 633 nm missed the measured one by 4 percentage points in the median, but by 19 to 28 in copper, TiN and AuAl₂, and in an earlier test by 38 in VN."}, "notes": ["The spectrum is that of independent particles, without local fields or spin–orbit coupling. The free electrons' damping isn't calculated, but taken as 0.1 eV. The transitions between bands are smeared by 0.1 eV, and their lifetimes, which would smooth peaks and dips, are left out.", "A reflectance is a flat surface's at normal incidence, and the colour is that of its mirror reflection in daylight. They and ε are means over polarisations. The film is free-standing and has that mean ε, and the sunlight is AM1.5G. The sphere is far smaller than the wavelength, and a value for a range is a mean over photon energy. The dip is the lowest clear local minimum from 390 to 750 nm, and its place is only rough.", "r²SCAN+rVV10 misplaces the f levels of La, so the transitions from or to them are unreliable.", "The lowest plasmon is taken as the first energy at which ε₁ rises through zero with an ε₂ under 2, or under 5 if that zero is sharp. The strongest peak of energy loss can lie far higher."], "structure": {"cell": {"a": 7.69, "b": 13.31, "c": 7.839, "beta": 109.09}, "sites": [["La", "4i", 0.2801, 0, 0.7794], ["La", "8j", 0.2479, 0.3233, 0.7751], ["P", "4g", 0, 0.3323, 0], ["Te", "2a", 0, 0, 0], ["Te", "2d", 0, 0.5, 0.5], ["Te", "4h", 0, 0.1597, 0.5]], "relaxed_in": "r²SCAN+rVV10", "starting_structure": "a calculated one from the Alexandria database"}, "values": {"unscreened_plasma_energy_of_free_electrons_eV": 3.25, "least_unscreened_plasma_energy_over_polarisations_eV": 2.77, "polarisation_of_plasmon_and_onset": "in the direction in which the crystal conducts best", "lowest_plasmon_eV": 1.56, "interband_onset_eV": null, "width_of_clear_window_above_plasmon_eV": 0.0, "reflectance_percent": {"450 nm": 27, "550 nm": 21, "633 nm": 14, "650 nm": 13}, "permittivity_at_633_nm": {"ε1": 4.1, "ε2": 1.8}, "dip_in_reflectance": {"wavelength_nm": 720, "reflectance_percent": 10}, "interband_ε2": {"0.5 eV": 18, "0.75 eV": 22, "1 eV": 8.1, "1.25 eV": 3.5, "1.5 eV": 2.0, "2 eV": 1.7, "3 eV": 4.8, "5 eV": 9.1}, "colour_CIELAB": {"L*": 53, "a*": -8, "b*": -10, "C*": 13}, "sunlight_absorbed_by_an_opaque_piece_percent": 61, "daylight_through_a_10_nm_film_percent": 72, "width_of_hyperbolic_range_eV": 0.0, "absorption_of_a_small_sphere_in_water_um2_per_um3": {"400 to 700 nm": 8.3, "700 to 1350 nm": 21}, "mean_interband_ε2_from_800_to_2500_nm": 10}, "ground_state": {"method": "r²SCAN+rVV10", "program": "dft", "energy_above_hull_meV_per_atom": 0, "magnetic_order": "none"}, "notes_on_the_results": {"notes": ["The free electrons' plasma energy is 3.25 eV (3.5 along a, 3.4 along b and 2.8 perpendicular to the ab plane). The plasmon is given for light polarised in the direction in which the crystal conducts best. With the transitions between bands, the lowest plasmon lies at 1.56 eV, where that polarisation's ε₁ rises through zero and ε₂, with the free electrons' part, is 1.6.", "Up to 8 eV, the mean ε₂ of the transitions between bands has a local peak of 9.7 at 4.1 eV. For light polarised in the direction in which the crystal conducts best, the ε₂ of the transitions between bands is already over 1 at 0.3 eV, the lowest energy that is looked at, so no onset is given. It is over 1 at the plasmon, so no clear window, in which it would stay under 1, opens there.", "At 633 nm, depending on the polarisation, the reflectance runs from 13 to 15%, a contrast of 2 points.", "Between 0.5 and 5 eV, a small sphere of it in water absorbs with its most prominent peak at 1.37 eV, where its cross-section for each volume is 57 μm² per μm³ and ε is −3.3 + 2.0i for the polarisation that absorbs most. The sphere's plasmon needs ε₁ near −3.5 and a small ε₂.", "From 0.52 eV to 0.76 eV, ε₁ is negative for one polarisation and positive for another, and that is the widest of several such stretches. But to count as hyperbolic it has to be larger in size than ε₂ in both, and no such range is 0.05 eV wide. Within that stretch it comes nearest at 0.60 eV, where ε is −40 + 21i along b and 14 + 19i perpendicular to the ab plane."]}, "run_times": {"this_property": ["r²SCAN+rVV10 single point with independent-particle optics (12 atoms, 180 k-points, 246 bands, k·p interpolation between the k-points): 2.1 min on 16 vCPUs (AMD EPYC)."]}}